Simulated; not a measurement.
{"fragment": "Cl", "formula": "Cl", "covered_by": "Si*, 14 in the cell, or 14.4 a nm²", "face": "CsCl-type RuSi(110)", "about": "Part of a network of reactions for the thermal atomic layer deposition of RuSi on itself. The slab was cut from the crystal at rev-vdW-DF2's lattice (a = 2.931 Å), and is 6.3 Å thick, with its lowest 50% of atoms held and Ru and Si outermost. In rev-vdW-DF2 it had the lowest surface energy of 8 endings of 5 low-index faces that aren't polar, each in its smallest cell, at chemical potentials midway between those of the film's equilibria with its two neighbouring solids. In rev-vdW-DF2's tests of this slab with Cl, CO and an adatom, a finer k-mesh than the energies' moved an energy of adsorption by up to 0.03 eV (1.5%), a wider cell (where the site was the same) by 0.02 eV (1.1%), and more held layers by 0.04 eV (2.2%), where the percentages are of those energies' mean size. The film is taken to be this form of the crystal, though it may grow in another, or be amorphous.", "method": "Plane-wave PAW DFT in our DFT code. rev-vdW-DF2 made the structures and vibrations, from starts that learned potentials proposed, and r²SCAN+rVV10, optB88-vdW and RPBE are single points on those structures. optB88-vdW is close kin to rev-vdW-DF2, so their agreement shows little. RPBE has no dispersion, so it binds large fragments too weakly, to the slab and to each other. A star marks what is adsorbed. Energies are electronic, with no zero-point energy unless they say so. PET-MAD ran with D3 dispersion. The slab is Ru32Si32, with its lowest 32 atoms held, in a cell of 0.97 nm² by 25 Å, with a dipole correction. Its k-mesh is 2×2 shifted for structures and 3×3 for energies, which are extrapolated from a Gaussian smearing of 0.2 eV. Each energy had a search for lower electronic states. rev-vdW-DF2's also tested for a magnet, and the other methods have spin only where it found one. In a bond or a structure the slab's atoms are marked (s) and the layer's (l), and z is from the slab's highest atom under the layer alone. Atoms count as bonded within 1.22 times the sum of their covalent radii plus 0.1 Å, and hollows of different stacking aren't told apart. Wavenumbers are with the slab held still, so by the reduced mass the stretch of a bond to one of its atoms is too low, by up to about half where that atom is much the lighter. The layer is held still too, so the stretch of a heavy atom's bond to one of its light atoms can be several times too low. The layer serves as the surface. Its atoms stay near their places in the lowest arrangement found in which all touch the slab, and none of the slab's moves by over about 1.8 Å. Each energy is taken against that layer alone. Whatever the equation names is added to the whole layer. Whether such a layer would form, or last at a process's temperature, isn't tested here.", "the_layer_alone_in_rev-vdW-DF2": {"copies_by_their_bonds": {"Si to 1 Ru and 1 Si": 10, "Si to 2 Ru and 1 Si": 4}, "contacts_of_bonding_length_between_copies": {"Si–Si": 22}}, "known_errors": ["Against 9 binding energies of H, O and small molecules on Ru, Rh and Ir, derived from measurements, the mean absolute error was 0.33 eV (29% of the mean size) in rev-vdW-DF2, 0.49 (43%) in r²SCAN+rVV10, 0.33 (29%) in optB88-vdW and 0.29 (25%) in RPBE. In rev-vdW-DF2, all of them were too strong. RPBE's error is mostly that of NH₃ and two alkanes, which it binds too weakly or not at all. In rev-vdW-DF2, 7 differences between them of over 0.2 eV (0.61 on average) were 25% off, and 100% had the right sign. So rev-vdW-DF2 missed our pass mark (0.2 eV and 25%, with differences under 50% off and 85% right in sign). Trends between faces are barely tested. No measured case had a halogen, a precursor or a large ligand, or was on Mo or a compound.", "That check is of clean faces. Among spectators only two values were checked, water's binding among O on Ru and CO's barrier to burning among O on Rh (with 0.44 of a layer, against the measured 0.5), and the mean absolute error was 0.18 eV (20% of the mean size) in rev-vdW-DF2, 0.33 (37%) in r²SCAN+rVV10, 0.18 (21%) in optB88-vdW and 0.27 (30%) in RPBE. These are too few for a pass.", "A lower arrangement may exist. A fragment that is no step's reactant has seldom had such a start.", "Of 161 random states and tops on covered faces, a search twice as long from another seed found one lower by over 0.1 eV for 29 (18%), by 1.12 eV at most, and only a higher one for 25. It found one for 1 of the 2 that had none.", "In 14 random cases with no spin in the narrower cells, VASP's r²SCAN+rVV10 gave the saddles' heights over their two ends within 0.008 eV of this program's on average (1.0% of their mean size), and 0.04 eV at worst."], "search": "The learned potential PET-MAD relaxed 32 starts. Another learned potential relaxed the lowest again, with more starts. DFT relaxed 4 of the proposed structures.", "reaction": "Cl(g) → Cl*", "its_energy_eV": {"covered": {"rev-vdW-DF2": -3.47, "r²SCAN+rVV10": -3.46, "optB88-vdW": -3.51, "RPBE": -3.16, "range": "0.35 eV, 10% of their mean size (0.05 eV without RPBE)", "signs": "agree"}, "clean": {"rev-vdW-DF2": -3.04, "r²SCAN+rVV10": -3.07, "optB88-vdW": -2.99, "RPBE": -2.52}}, "rise_from_the_clean_face_eV": {"rev-vdW-DF2": -0.43, "r²SCAN+rVV10": -0.39, "optB88-vdW": -0.52, "RPBE": -0.64, "range": "0.25 eV, 51% of their mean size (0.13 eV without RPBE)", "signs": "agree"}, "in_rev-vdW-DF2": {"bonded": "Cl to 1 Si", "bonded_on_the_clean_face": "Cl to 2 Ru", "bonds_to_the_slab_Å": {"Cl1–Si(l)": [2.11]}, "bader_charge_e": -0.74, "work_function_eV": {"the_layer_alone": 4.31, "with_it": 4.8}, "structure_Å": "Cl1 0.00 0.00 5.02; Si(l) 0.03 -0.28 2.93"}, "notes_on_the_results": {"doubts": ["Cl* moves an atom of the slab or the layer by 0.82 Å, so it doesn't simply lie on the face as that was cut."]}, "run_times": ["a search for a fragment's layers with the learned potential PET-MAD (84 atoms): 1,604 s on 16 vCPUs (AMD EPYC).", "anneals by molecular dynamics, and relaxations with a learned potential, and not DFT (78 atoms): 102 s on one shared H100.", "relaxations with a learned potential, and not DFT, 2 runs (78 to 79 atoms): 2 to 5 s each on one shared H100.", "rev-vdW-DF2 relaxation of a slab in our DFT code, 9 runs (78 to 79 atoms): 43 to 180 s each on 16 vCPUs (AMD EPYC, Intel Xeon).", "rev-vdW-DF2 single point on a slab in our DFT code, with a search for lower electronic states, 4 runs (78 to 79 atoms): 32 to 235 s each on 16 vCPUs (AMD EPYC, Intel Xeon).", "a search for a fragment's poses with the learned potential PET-MAD (79 atoms): 76 s on 16 vCPUs (AMD EPYC).", "r²SCAN+rVV10 single point on a slab in our DFT code, with a search for lower electronic states, 2 runs (78 to 79 atoms): 114 to 120 s each on 16 vCPUs (AMD EPYC).", "optB88-vdW single point on a slab in our DFT code, with a search for lower electronic states, 2 runs (78 to 79 atoms): 37 to 83 s each on 16 vCPUs (AMD EPYC, Intel Xeon).", "RPBE single point on a slab in our DFT code, with a search for lower electronic states, 2 runs (78 to 79 atoms): 26 to 49 s each on 16 vCPUs (AMD EPYC, Intel Xeon).", "rev-vdW-DF2 force constants of an adsorbate by finite differences in our DFT code (79 atoms): 126 s on 16 vCPUs (Intel Xeon)."]}